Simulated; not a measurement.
{"formula": "CoSb2O6", "space_group": "P4_2/mnm", "property": "relaxed structure and ground state", "method": {"name": "PBE", "program": "dft", "in_general": "The crystal is relaxed with density functional theory in a plane-wave PAW code, using PBE, a GGA functional, with spin. DFT starts from a learned potential's guess (PET-MAD or PET-OMat) where that lies near the starting structure, and from the starting structure too where the guess goes far. A few collinear magnetic orders are tried wherever a moment survives, and the relaxation keeps the starting symmetry unless such an order lowers it. All this is at 0 K, for perfectly ordered crystals, without zero-point energy, spin–orbit coupling, a Hubbard U or long-range dispersion forces.", "caveats": ["The ground state's runs didn't search the filling of the open d or f shell, so a state of lower energy, perhaps with a gap, may have been missed."]}, "structure": {"cell": {"a": 4.724, "c": 9.466}, "sites": [["Co", "2a", 0, 0, 0], ["Sb", "4e", 0, 0, 0.3324], ["O", "4f", 0.3068, 0.3068, 0], ["O", "8j", 0.3044, 0.3044, 0.3303]], "relaxed_in": "PBE", "starting_structure": "a measured one from the Crystallography Open Database", "before_relaxation": {"space_group": "P4_2/mnm", "cell": {"a": 4.65, "c": 9.276}, "sites": [["Co", "2a", 0, 0, 0], ["Sb", "4e", 0, 0, 0.3358], ["O", "4f", 0.3082, 0.3082, 0], ["O", "8j", 0.3026, 0.3026, 0.3264]]}}, "values": {"volume_Å3_per_atom": 11.74, "density_g_per_cm3": 6.26, "formation_energy_eV_per_atom": -1.212, "band_gap_eV": 0.0, "magnetic_order": "antiferromagnetic", "net_spin_moment_μB_per_formula_unit": 0.0, "largest_atomic_spin_moment_μB": 2.49}, "measured": ["Measured at an unlisted temperature: a = 4.650 Å and c = 9.276 Å (Reimers et al., Journal of Solid State Chemistry 83, 20, 1989; COD 1530639). The relaxed volume is 5.3% larger. In the measured cell, the relaxed fractional coordinates put every atom within 0.04 Å of its measured place."], "notes_on_the_results": {"notes": ["Relaxed CoSb₂O₆: space group P4_2/mnm, 18 atoms in the primitive cell, 11.74 Å³ per atom, 6.26 g/cm³", "Neighbours: Co has 6 O (2 at 2.05 and 4 at 2.07 Å) [CoO₆ octahedron, angles 78 to 102°]. Sb has 6 O (2 at 2.02, 2 at 2.03 and 2 at 2.05 Å) [SbO₆ octahedron, angles 78 to 101°]. O1 has 2 Sb at 2.05 Å and 1 Co at 2.05 Å. O2 has 2 Sb at 2.02 and 2.03 Å and 1 Co at 2.07 Å. The shortest Co–Sb distance is 3.15 Å and Sb–Sb 3.17 Å.", "Formation energy: −1.212 eV per atom, from ferromagnetic hcp Co (space group P6_3/mmc), rhombohedral Sb (space group R-3m) and O₂ molecules.", "Magnetism: antiferromagnetic, with no net moment. Spins are opposed in half of the Co–Co pairs at 4.72 Å and in half at 5.79 Å. The spins form (100) layers 2.4 Å apart, two up and two down. The moments within atomic spheres, whose radii are about 0.4 of each atom's shortest bond and so grow with it, are Co ±2.49, O1 ±0.04, O2 ±0.05 μB.", "This is the lowest state found from six collinear starts. On the structure relaxed from parallel spins, rougher runs with fewer k-points give the states these energies in meV per Co, by the share of Co–Co pairs that are opposed: this order (half at 4.72 Å and half at 5.79 Å), −9.3; parallel, 0; none at 4.72 Å and half at 5.79 Å, +5.5; all at 4.72 Å and half at 5.79 Å, +7.9. With the full k-points, and relaxed only where that promised a gain, this state lies 10.2 meV per Co below parallel spins. Relaxing this order promised next to no gain, so its structure is the one to which the parallel start relaxed. The list leaves out further states, from +9.8 up.", "Band gap (PBE): none, or under 0.05 eV, as the valence and conduction bands touch or nearly do. The density of states at the Fermi level, averaged over about 0.1 eV, is 0.18 per eV per atom."]}, "run_times": {"this_calculation": ["PBE single point, 7 runs: from 6 s (18 atoms, 100 k-points, light settings) to 28 s (18 atoms, 432 k-points) on 4 vCPUs, summing to 1.9 min.", "PBE single point, 5 runs (spin-polarised): from 10 s (36 atoms, 54 k-points, light settings) to 48 s (36 atoms, 216 k-points) on 16 vCPUs, summing to 2.2 min.", "PBE relaxation, 2 runs (18 atoms, 192 k-points): 11 s (6 steps) and 27 s (spin-polarised, 7 steps) on 16 vCPUs (Intel Xeon).", "PBE single point with band energies, 3 runs (36 atoms, 216 k-points, spin-polarised): from 68 s (bands at 22 k-points) to 3.8 min (bands at 129 k-points) on 16 vCPUs, summing to 7.1 min.", "Together these used 2.8 vCPU-hours."]}}